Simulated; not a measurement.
{"formula": "VMnB3", "space_group": "Cmcm", "property": "magnetic moments under pressure", "method": {"name": "r²SCAN, from cells of slightly less and more volume with the shape and atoms relaxed, at 0 K", "program": "dft", "known_error": "In our tests of r²SCAN on three strongly magnetic metals, the net moment's fall with pressure was within 12% of the measured one in two of them, but three times too small in YFe₂, and in 29 crystals whose d ln m/d ln V was 1 or more, another meta-GGA found no magnetic order in half, and typically differed by a factor of two in the rest."}, "notes": ["The remaining notes are on the crystal's structure and ground state.", "r²SCAN can give a metal moments that are too large, or that the real one lacks, and can choose the wrong order."], "structure": {"cell": {"a": 3.019, "b": 17.916, "c": 2.963}, "sites": [["V", "4c", 0, 0.0718, 0.25], ["Mn", "4c", 0, 0.7954, 0.25], ["B", "4c", 0, 0.3793, 0.25], ["B", "4c", 0, 0.4757, 0.25], ["B", "4c", 0, 0.6736, 0.25]], "relaxed_in": "r²SCAN", "starting_structure": "a calculated one, made by putting other elements into a structure from the Materials Project or the Crystallography Open Database and relaxing it with the learned potential PET-OMat"}, "values": {"log_moment_slope_with_log_volume": 1.95, "hydrostatic_bulk_modulus_GPa": 261}, "ground_state": {"method": "r²SCAN", "program": "dft", "energy_above_hull_meV_per_atom": 0, "magnetic_order": "antiferromagnetic"}, "notes_on_the_results": {"notes": ["With 2% less and more volume (steps of 0.02 in ln V), and the shape and atoms relaxed, in the same magnetic order, the pressure changes by +5.44 and −5.01 GPa, which is a bulk modulus of 261 GPa. Each 1% of volume changes a by 0.41%, b by 0.31% and c by 0.28%.", "The integral of the spin density's size, which is 0.56 μB per atom, changes by −3.93% when squeezed and by +3.88% when stretched, so d ln m/d ln V is 1.95."]}, "run_times": {"this_property": ["r²SCAN relaxation in a fixed cell, 6 runs (20 atoms, 528 k-points, spin-polarised): from 20 s (1 step) to 44 s (4 steps) on 16 vCPUs (AMD EPYC), summing to 3.4 min."]}}